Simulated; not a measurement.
{"fragment": "SiH3SiHSiH3", "formula": "Si3H7", "covered_by": "Si*, 12 in the cell, or 7.6 a nm²", "face": "IrSi(011)", "about": "Part of a network of reactions for the thermal atomic layer deposition of IrSi on itself. The slab was cut from the crystal at rev-vdW-DF2's lattice (a = 5.556, b = 3.295, c = 6.265 Å), and is 7.4 Å thick, with its lowest 50% of atoms held and Si outermost. In rev-vdW-DF2 it had the lowest surface energy, by only 1 to 3%, of 38 endings of 9 low-index faces that aren't polar, each in its smallest cell, at chemical potentials midway between those of the film's equilibria with its two neighbouring solids. In rev-vdW-DF2's tests of this slab with Cl, CO and an adatom, a finer k-mesh than the energies' moved an energy of adsorption by up to 0.03 eV (1.6%), and more held layers by 0.07 eV (4.1%), where the percentages are of those energies' mean size.", "method": "Plane-wave PAW DFT in our DFT code. rev-vdW-DF2 made the structures and vibrations, from starts that learned potentials proposed, and r²SCAN+rVV10, optB88-vdW and RPBE are single points on those structures. optB88-vdW is close kin to rev-vdW-DF2, so their agreement shows little. RPBE has no dispersion, so it binds large fragments too weakly, to the slab and to each other. A star marks what is adsorbed. Energies are electronic, with no zero-point energy unless they say so. PET-MAD ran with D3 dispersion. The slab is Ir48Si48, with its lowest 48 atoms held, in a cell of 1.57 nm² by 27.5 Å, with a dipole correction. Its k-mesh is 2×2 shifted for structures and 2×2 shifted for energies, which are extrapolated from a Gaussian smearing of 0.2 eV. Each energy had a search for lower electronic states. rev-vdW-DF2's also tested for a magnet, and the other methods have spin only where it found one. In a bond or a structure the slab's atoms are marked (s) and the layer's (l), and z is from the slab's highest atom under the layer alone. Atoms count as bonded within 1.22 times the sum of their covalent radii plus 0.1 Å, and hollows of different stacking aren't told apart. Wavenumbers are with the slab held still, so by the reduced mass the stretch of a bond to one of its atoms is too low, by up to about half where that atom is much the lighter. The layer is held still too, so the stretch of a heavy atom's bond to one of its light atoms can be several times too low. The layer serves as the surface. Its atoms stay near their places in the lowest arrangement found in which all touch the slab, and none of the slab's moves by over about 1.8 Å. Each energy is taken against that layer alone. Whatever the equation names is added to the whole layer. Whether such a layer would form, or last at a process's temperature, isn't tested here.", "the_layer_alone_in_rev-vdW-DF2": {"copies_by_their_bonds": {"Si to 2 Ir and 1 Si": 8, "Si to 2 Ir": 4}, "contacts_of_bonding_length_between_copies": {"Si–Si": 12}}, "known_errors": ["Against 9 binding energies of H, O and small molecules on Ru, Rh and Ir, derived from measurements, the mean absolute error was 0.33 eV (29% of the mean size) in rev-vdW-DF2, 0.49 (43%) in r²SCAN+rVV10, 0.33 (29%) in optB88-vdW and 0.29 (25%) in RPBE. In rev-vdW-DF2, all of them were too strong. RPBE's error is mostly that of NH₃ and two alkanes, which it binds too weakly or not at all. In rev-vdW-DF2, 7 differences between them of over 0.2 eV (0.61 on average) were 25% off, and 100% had the right sign. So rev-vdW-DF2 missed our pass mark (0.2 eV and 25%, with differences under 50% off and 85% right in sign). Trends between faces are barely tested. No measured case had a halogen, a precursor or a large ligand, or was on Mo or a compound.", "That check is of clean faces. Among spectators only two values were checked, water's binding among O on Ru and CO's barrier to burning among O on Rh (with 0.44 of a layer, against the measured 0.5), and the mean absolute error was 0.18 eV (20% of the mean size) in rev-vdW-DF2, 0.33 (37%) in r²SCAN+rVV10, 0.18 (21%) in optB88-vdW and 0.27 (30%) in RPBE. These are too few for a pass.", "A lower arrangement may exist. A fragment that is no step's reactant has seldom had such a start.", "Of 161 random states and tops on covered faces, a search twice as long from another seed found one lower by over 0.1 eV for 29 (18%), by 1.12 eV at most, and only a higher one for 25. It found one for 1 of the 2 that had none.", "In 14 random cases with no spin in the narrower cells, VASP's r²SCAN+rVV10 gave the saddles' heights over their two ends within 0.008 eV of this program's on average (1.0% of their mean size), and 0.04 eV at worst."], "search": "The learned potential PET-MAD relaxed 112 starts, and then 64 changes to the lowest. Another learned potential relaxed the lowest again, with more starts. DFT relaxed 5 of the proposed structures.", "reaction": "3 SiH4(g) → SiH3SiHSiH3* + 2.5 H2(g)", "its_energy_eV": {"covered": {"rev-vdW-DF2": -1.07, "r²SCAN+rVV10": -1.16, "optB88-vdW": -1.09, "RPBE": -0.02, "range": "1.14 eV, 137% of their mean size (0.09 eV without RPBE)", "signs": "too near zero to tell"}, "clean": {"rev-vdW-DF2": -2.16, "r²SCAN+rVV10": -2.48, "optB88-vdW": -1.96, "RPBE": -1.03}}, "rise_from_the_clean_face_eV": {"rev-vdW-DF2": 1.09, "r²SCAN+rVV10": 1.32, "optB88-vdW": 0.87, "RPBE": 1.02, "range": "0.45 eV, 42% of their mean size (0.45 eV without RPBE)", "signs": "agree"}, "in_rev-vdW-DF2": {"bonded": "Si to 1 Si", "bonded_on_the_clean_face": "Si to 1 Ir and 1 Si; H to 1 Si; Si to 2 Ir and 1 Si", "bonds_to_the_slab_Å": {"Si5–Si(l)": [2.35]}, "own_bonds_Å": {"Si1–H2": 1.5, "Si1–H3": 1.49, "Si1–H4": 1.5, "Si1–Si5": 2.36, "Si5–H6": 1.51, "Si5–Si7": 2.35, "Si7–H8": 1.5, "Si7–H9": 1.5, "Si7–H10": 1.49}, "bader_charge_e": 0.08, "bader_charges_e": {"Si1": 1.97, "Si5": 0.67, "Si7": 1.94}, "work_function_eV": {"the_layer_alone": 4.72, "with_it": 4.62}, "wavenumbers_cm-1": "51 57 64 80 102 132 154 160 247 381 442 454 488 498 527 633 669 816 843 882 892 903 909 2050 2060 2107 2132 2136 2148 2152", "structure_Å": "Si1 0.00 0.00 3.72; H2 0.48 -0.97 2.68; H3 0.93 1.17 3.75; H4 0.03 -0.68 5.05; Si5 -2.19 0.68 3.19; H6 -3.14 -0.11 4.05; Si7 -2.72 2.95 3.53; H8 -3.70 3.35 2.46; H9 -3.39 3.12 4.85; H10 -1.54 3.86 3.45; Si(l) -2.68 -0.13 1.04"}, "doubts": ["Some of these results are doubtful; see the notes after them."], "notes_on_the_results": {"doubts": ["In rev-vdW-DF2 1 of 4 starts of SiH3SiHSiH3* on the clean face didn't stay as they were. The lowest of those became SiH3SiHSiH2* + H*, 0.59 eV above the given state, which may be short-lived."]}, "run_times": ["a search for a fragment's layers with the learned potential PET-MAD (132 atoms): 5,184 s on 16 vCPUs (AMD EPYC).", "anneals by molecular dynamics, and relaxations with a learned potential, and not DFT (108 atoms): 85 s on one shared H100.", "relaxations with a learned potential, and not DFT, 2 runs (108 to 118 atoms): 2 to 24 s each on one shared H100.", "rev-vdW-DF2 relaxation of a slab in our DFT code, 10 runs (108 to 118 atoms): 117 to 365 s each on 16 vCPUs (AMD EPYC).", "rev-vdW-DF2 single point on a slab in our DFT code, with a search for lower electronic states, 4 runs (108 to 118 atoms): 28 to 1,047 s each on 16 vCPUs (AMD EPYC, Intel Xeon).", "a search for a fragment's poses with the learned potential PET-MAD (118 atoms): 464 s on 16 vCPUs (AMD EPYC).", "r²SCAN+rVV10 single point on a slab in our DFT code, with a search for lower electronic states, 2 runs (108 to 118 atoms): 169 to 202 s each on 16 vCPUs (AMD EPYC).", "optB88-vdW single point on a slab in our DFT code, with a search for lower electronic states, 2 runs (108 to 118 atoms): 73 to 82 s each on 16 vCPUs (Intel Xeon).", "RPBE single point on a slab in our DFT code, with a search for lower electronic states, 2 runs (108 to 118 atoms): 29 to 36 s each on 16 vCPUs (AMD EPYC).", "rev-vdW-DF2 force constants of an adsorbate by finite differences in our DFT code, 2 runs (118 atoms): 592 to 958 s each on 16 vCPUs (AMD EPYC, Intel Xeon)."]}